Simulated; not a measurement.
{"formula": "Hf2ON2", "space_group": "P1", "property": "point defect", "of": {"defect": "F on O's site", "site": ["O", "1a", 0.5558, 0.0291, 0.7769]}, "method": {"name": "DD-RSH-CAM supercell at one k-point, with the atoms held where r²SCAN left them after a search in PBEsol, and corrected for its size", "program": "VASP 6.6.1, with our DFT code for the band gap and the permittivities, and pydefect 0.10.1 for the correction", "known_error": "Seventeen donors' levels were 0.19 eV from measured ones on average, but the six deeper than 0.1 eV were 0.4 off and the worst 1.7."}, "notes": ["Only the nearest neighbours are listed, so longer bonds may be left out.", "The remaining notes are on the crystal's structure and ground state.", "The gap in r²SCAN is typically 20 to 30% too narrow, by our tests."], "caution": "Some of these results are doubtful; see the notes after them.", "values": {"host_band_gap_eV": 3.54, "stable_charges": null, "transition_levels": [{"charges": "+1/-1", "above_valence_band_eV": null, "below_conduction_band_eV": null}]}, "structure": {"cell": {"a": 8.684, "b": 8.703, "c": 8.708, "alpha": 109.33, "beta": 109.51, "gamma": 109.39}, "sites": [["Hf", "1a", 0, 0, 0], ["Hf", "1a", 0.0101, 0.5, 0.5016], ["Hf", "1a", 0.036, 0.2511, 0.7815], ["Hf", "1a", 0.2265, 0.4716, 0.2614], ["Hf", "1a", 0.2621, 0.2144, 0.4668], ["Hf", "1a", 0.2725, 0.7152, 0.9689], ["Hf", "1a", 0.3003, 0.0375, 0.7523], ["Hf", "1a", 0.4831, 0.7432, 0.7117], ["Hf", "1a", 0.5101, 0.001, 0.4894], ["Hf", "1a", 0.5303, 0.5073, 0.0077], ["Hf", "1a", 0.5488, 0.2533, 0.2856], ["Hf", "1a", 0.7275, 0.9585, 0.2493], ["Hf", "1a", 0.7551, 0.7825, 0.5299], ["Hf", "1a", 0.7696, 0.2968, 0.0369], ["Hf", "1a", 0.7929, 0.5306, 0.7409], ["Hf", "1a", 0.9803, 0.7546, 0.2206], ["O", "1a", 0.0552, 0.9895, 0.766], ["O", "1a", 0.0639, 0.7807, 0.0134], ["O", "1a", 0.2375, 0.7772, 0.7392], ["O", "1a", 0.2675, 0.2704, 0.7287], ["O", "1a", 0.2849, 0.238, 0.2262], ["O", "1a", 0.2885, 0.5127, 0.0482], ["O", "1a", 0.5558, 0.0291, 0.7769], ["O", "1a", 0.7884, 0.2304, 0.2672], ["N", "1a", 0.0089, 0.4627, 0.7349], ["N", "1a", 0.024, 0.5448, 0.2754], ["N", "1a", 0.2409, 0.9575, 0.475], ["N", "1a", 0.2532, 0.4657, 0.5156], ["N", "1a", 0.4645, 0.9669, 0.2257], ["N", "1a", 0.4765, 0.727, 0.45], ["N", "1a", 0.5003, 0.2602, 0.0321], ["N", "1a", 0.5177, 0.7343, 0.9622], ["N", "1a", 0.5436, 0.2743, 0.5446], ["N", "1a", 0.7433, 0.4907, 0.9544], ["N", "1a", 0.7447, 0.7663, 0.7746], ["N", "1a", 0.7518, 0.7271, 0.2706], ["N", "1a", 0.7752, 0.5336, 0.4843], ["N", "1a", 0.7886, 0.047, 0.5361], ["N", "1a", 0.9653, 0.2254, 0.984], ["N", "1a", 0.9786, 0.0157, 0.2351]], "relaxed_in": "r²SCAN", "starting_structure": "a calculated one from the Materials Project"}, "ground_state": {"method": "r²SCAN", "program": "our DFT code", "energy_above_hull_meV_per_atom": 6, "magnetic_order": "none"}, "notes_on_the_results": {"notes": ["Charges from +1 to −1 were calculated, in a supercell of 80 atoms whose images lie 10.0 Å apart. There, at one mean-value k-point, away from Γ, VASP relaxed 13 defect structures with PBEsol, and then, with r²SCAN, the best at each charge that the defect held. A relaxation stops, often at its first step in the second functional, once it is predicted to gain under 4 meV more in the first or 8 meV in the second, and that gain is counted. One that runs out of steps may have up to 50 meV left. The size correction (after Kumagai and Oba) uses a static permittivity of 24 to 26 by axis. Of three sites it is on the one that is lowest at a charge of +1, by 0.20 and 0.27 eV in PBEsol. Its other charges were started only there, and on another site its levels may differ. Of the eight sites that O has, only three were calculated.", "VASP then ran DD-RSH-CAM on two of the defect's structures and on the perfect cell, with the atoms held. Those are the states that were stable in r²SCAN or might become so, and the hybrid hasn't tested any other charge. The valence-band top is the perfect cell's highest level, moved by r²SCAN's step from its k-point to the true top, and the gap of 3.5 eV is DD-RSH-CAM's by our DFT code. These values leave out spin–orbit coupling, which hardly changes the ground state's gap. DD-RSH-CAM's share of exact exchange falls from 100% at short range to 15% at long range, which is the inverse of the crystal's electronic permittivity, and is half way between at 0.3 Å. Where a band edge is made of d levels whose shell isn't full, DD-RSH-CAM's gap can be far too wide: by 1 to 3 eV in the monoxides from MnO to NiO (Liu et al., 2020, J. Phys.: Condens. Matter 32, 015502). In our tests it is 0.7 eV too wide in TiO₂, whose shell is empty, and in LiCoO₂, whose cobalt has no moment, it is 6.5 eV where HSE06 gives 4.2.", "The study in r²SCAN has these doubts. At a charge of −1, but for the move of the conduction-band bottom to HSE06's, electrons are bound hardly more deeply than in the perfect crystal, if at all, and may lie on the host. So that charge isn't counted. Whether a charge more negative than +1 is stable isn't known, since that turns on an energy that this method can't give. The hybrid ran only on its structures, so a level beside a charge of −1 isn't settled here either.", "As the Fermi level rises through the gap, the defect's charge seems to go from +1 to −1. (+1/−1) isn't settled, and came out 3.22 eV above the valence-band top and 0.32 eV below the conduction-band bottom. It takes more than one electron at once (negative U), and there the charge 0 lies 0.30 eV higher by a hydrogen-like estimate.", "Counting from the valence-band top, the study from r²SCAN's energies, in HSE06's gap of 3.2 eV, has (+1/−1) at 2.98 eV. That puts (+1/−1) 0.17 eV below HSE06's conduction-band bottom. Not all of that study's levels are settled.", "At a charge of +1, it has 4 Hf at 2.27 to 2.46 Å, 1 O at 2.68 Å and 1 N at 2.71 Å, where O had 4 Hf at 2.17 to 2.31 Å, 1 O at 2.73 Å and 1 N at 2.76 Å. At a charge of −1, it has 4 Hf at 2.24 to 2.54 Å, 1 O at 2.68 Å and 1 N at 2.69 Å, where O had 4 Hf at 2.17 to 2.31 Å, 1 O at 2.73 Å and 1 N at 2.76 Å.", "At a charge of −1 the extra electrons spread widely from each of the search's usual starting structures that settled in PBEsol, whose conduction band lies too low. So four distorted starting structures were relaxed again at a k-point where that band lies 0.51 eV higher. The lowest structure that kept those electrons localised was relaxed in r²SCAN at the usual k-point, and kept them there too.", "The remaining notes are on the crystal's structure and ground state.", "The crystal lies 6 meV per atom above another structure of this formula, one from the Materials Project in space group P1 too but with its atoms arranged differently."]}, "run_times": {"this_property": ["Our DFT code, r²SCAN DFPT permittivity and Born charges with their ground state (40 atoms, 3×3×3 k-mesh, further k-points of its own for the field's response): 2.6 min on 16 vCPUs (Intel Xeon).", "Our DFT code, RPA@r²SCAN dielectric matrix at one q-point with its ground state (40 atoms, 1 k-point, 2,118 empty bands, 100 eV screening cutoff): 86 s on 16 vCPUs (Intel Xeon).", "Our DFT code, DD-RSH-CAM single point (40 atoms, 3×3×3 k-mesh): 14 min on 32 vCPUs (Intel Xeon).", "Our DFT code, DD-RSH-CAM's screened stand-in single point with band energies (40 atoms, 3×3×3 k-mesh, bands at 3 k-points): 17 min on 32 vCPUs (Intel Xeon).", "Our DFT code, r²SCAN single point (40 atoms, 3×3×3 k-mesh): 17 s on 16 vCPUs (AMD EPYC).", "Our DFT code, HSE06 single point with band energies (40 atoms, 3×3×3 k-mesh, bands at 3 k-points): 11 min on 32 vCPUs (Intel Xeon).", "Our DFT code, r²SCAN single point with band energies (40 atoms, 48 k-points, bands at 4 k-points): 1.7 min on 16 vCPUs (Intel Xeon).", "Our DFT code, r²SCAN DFPT Γ-point phonons, permittivity and Born charges with their ground state (40 atoms, 3×3×3 k-mesh, further k-points of its own for the field's response): 9.5 min on 16 vCPUs (AMD EPYC).", "pydefect, finite-size charge corrections, 15 runs: 1 to 3 s each on 4 vCPUs, summing to 34 s.", "Its runs, timed or not, include those on the perfect crystal, and the semilocal search for the defect's structures."]}}